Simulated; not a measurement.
{"formula": "CeCr2Si2C", "space_group": "P4/mmm", "property": "Bader charges", "method": {"name": "r²SCAN, with Bader's analysis of the density", "program": "our DFT code", "known_error": "In our tests on over 100 crystals, our DFT code's and VASP's mean charges of an element differed by 0.01 e in the median, and by about 0.3 e at most, in perchlorates, where our DFT code's match a calculation with all the electrons."}, "notes": ["A Bader charge is not an oxidation state: in a salt it's usually smaller, and in an alloy it also counts how the atoms share the space.", "Our own script averages the atoms' charges, and gives any maximum of the density on a bond between two like atoms of a non-metal or metalloid to those atoms.", "Electrons between the atoms, as in an electride, count as an atom's unless the density has a maximum there.", "The remaining notes are on the crystal's structure and ground state.", "r²SCAN leaves the 4f electron of trivalent Ce at the Fermi level, which can make an insulator a metal. A partly filled 4f shell has several states in r²SCAN, and a calculation can end in one that is up to 0.1 eV per atom above the lowest.", "r²SCAN can give a metal moments that are too large, or that the real one lacks, and can choose the wrong order."], "structure": {"cell": {"a": 3.979, "c": 5.407}, "sites": [["Ce", "1a", 0, 0, 0], ["Cr", "2e", 0, 0.5, 0.5], ["Si", "2h", 0.5, 0.5, 0.2199], ["C", "1b", 0, 0, 0.5]], "relaxed_in": "r²SCAN", "starting_structure": "a measured one from the Crystallography Open Database"}, "values": {"mean_charges_e": {"Ce": 1.5, "Cr": 0.79, "Si": -0.79, "C": -1.48}, "mean_basin_volumes_Å3": {"Ce": 18.4, "Cr": 10.2, "Si": 17.8, "C": 11.0}}, "ground_state": {"method": "r²SCAN", "program": "our DFT code", "energy_above_hull_meV_per_atom": 0, "magnetic_order": "ferromagnetic"}, "run_times": {"this_property": ["Our DFT code, r²SCAN single point with Bader charges (6 atoms, 1,200 k-points, spin-polarised): 1.7 min on 4 vCPUs (AMD EPYC)."]}}